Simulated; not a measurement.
{"formula": "Al7BN8", "space_group": "Cm", "property": "point defect", "of": {"defect": "Be on B's site"}, "method": {"name": "r²SCAN supercell at one k-point, searched from several starting structures in PBEsol, corrected for its size, and set against HSE06's band edges, with the energies of the states that are stable or nearly so from a larger supercell of 240 atoms", "program": "VASP 6.6.1, with our DFT code for the band edges and the permittivity, and pydefect 0.10.1 for the correction", "known_error": "Twenty-four acceptors' levels were 0.26 eV from measured ones on average, and mostly too deep, and localised holes were up to 0.8 eV too deep; formation energies were 0.5 eV off for Schottky and Frenkel pairs, nearly all in halides, and a like calculation of neutral oxygen vacancies was 0.8 eV off; those tests had no larger supercell, with which 21 acceptors' error fell from 0.22 to 0.16 eV."}, "notes": ["Charges from +1 to −1 were calculated, in a supercell of 96 atoms whose images lie 9.8 Å apart. There, at one mean-value k-point, away from Γ, VASP relaxed 14 defect structures with PBEsol, and then, with r²SCAN, the best at each charge that the defect held. A relaxation stops, often at its first step in the second functional, once it is predicted to gain under 4 meV more in the first or 8 meV in the second, and that gain is counted. One that runs out of steps may have up to 50 meV left. The size correction (after Kumagai and Oba) uses a static permittivity of 8.9 to 9.6 by axis.", "The remaining notes are on the crystal's structure and ground state.", "The gap in r²SCAN is typically 20 to 30% too narrow, by our tests."], "caution": "Some of these results are doubtful; see the notes after them.", "structure": {"cell": {"a": 9.765, "b": 6.091, "c": 7.182, "beta": 132.7}, "sites": [["Al", "2a", 0, 0, 0], ["Al", "2a", 0.0951, 0, 0.6771], ["Al", "2a", 0.5158, 0, 0.004], ["Al", "4b", 0.2637, 0.2519, 0.5113], ["Al", "4b", 0.3422, 0.2446, 0.1726], ["B", "2a", 0.5887, 0, 0.6741], ["N", "2a", 0.3235, 0, 0.0039], ["N", "2a", 0.4203, 0, 0.6709], ["N", "2a", 0.7938, 0, 0.9766], ["N", "2a", 0.9055, 0, 0.6749], ["N", "4b", 0.0727, 0.2707, 0.5221], ["N", "4b", 0.1504, 0.2458, 0.1743]], "relaxed_in": "r²SCAN", "starting_structure": "an ordered model of a disordered alloy, made by putting other elements into a structure from the Materials Project or the Crystallography Open Database and relaxing it with the learned potential PET-OMat"}, "values": {"host_band_gap_eV": 5.09, "stable_charges": [0, -1], "further_charges_may_be_stable": true, "transition_levels": [{"charges": "0/-1", "above_valence_band_eV": 1.06, "below_conduction_band_eV": 4.02, "kind": "hole localised at the defect"}], "formation_energy_with_fermi_level_at_valence_band_top_eV": {"0": 0.09, "-1": 1.16}, "formation_energy_with_fermi_level_in_mid_gap_eV": -1.39, "growth_for_these_energies": {"favours_the_defect": "most", "chemical_potentials_from_elements_at_0_K_eV": {"Be": -1.34, "B": -1.73}, "in_equilibrium_with": ["the phases into which the crystal would decompose, in its place", "N₂ gas at 1000 K and 1 bar", "solid AlN from the Materials Project", "solid Be₃N₂ from the Materials Project"]}, "unpaired_electrons": {"0": 1, "-1": 0}, "capture_of_a_carrier": {"charge_before": 0, "captures": "electron", "zero_phonon_line_eV": 4.02, "relaxation_energy_eV": 1.05, "mean_phonon_energy_meV": 69, "huang_rhys_factor": 15.1, "classical_barrier_to_nonradiative_capture_eV": 2.11, "emission_peak_if_radiative_eV": 2.98, "emission_width_at_300_K_eV": 0.68}}, "ground_state": {"method": "r²SCAN", "program": "our DFT code", "energy_above_hull_meV_per_atom": 136, "magnetic_order": "none"}, "notes_on_the_results": {"notes": ["Aligned by the mean electrostatic potential, HSE06's valence-band top lies 0.67 eV below r²SCAN's, and its conduction-band bottom 0.06 eV above r²SCAN's, whose gap is 4.35 eV with the supercell's settings. Unless it is said below, a deep level stays put while those edges move, so its depth changes by that edge's shift.", "With r²SCAN, VASP also relaxed the states that are stable or nearly so in a larger supercell, of 240 atoms whose images lie 14.4 Å apart, and corrected them likewise. That changed their energies by −0.03 eV at 0 with the hole trapped and −0.04 eV at −1. The results include those changes, while the structures, the relaxation that follows a capture and any other state's energy are the first cell's. Counting from the valence-band top, the first cell alone gave (0/−1) at 1.08 eV.", "At the level (0/−1) the hole is localised on a single N (one with 3 Al and 1 Be neighbours). Its energy is taken from the orbital that it empties, in the distorted cell with that orbital filled, since r²SCAN would spread it out, and moves with the valence-band top from r²SCAN to HSE06. It isn't known whether the defect can turn positive, since no starting structure put a second hole into the first one's distortion.", "At a charge of −1, it has 4 N at 1.78 to 1.90 Å, where B had 4 N at 1.63 to 1.71 Å. At a charge of 0 the defect has the localised hole. 68% of its orbital is on one N. The N's 3 bonds to Al, of 1.86 Å, lengthen by 0.01 Å, and its bond to Be, of 1.90 Å, lengthens by 0.78 Å. The N moves 0.41 Å relative to those neighbours.", "These energies put the crystal 136 meV per atom above its competing phases of other formulas, so it is taken as level with them, which narrows the chemical potentials' range or fixes them.", "At a charge of 0 the defect can capture an electron from the conduction-band bottom, which frees 4.02 eV. The atoms then move, by 2.2 amu^½ Å in mass-weighted distance, and give 1.05 eV to phonons, so the emission peaks at 2.98 eV. Of that relaxation, 0.22 eV is the correction for the cell's size, mostly for the ions' polarisation beyond it. The motion and its forces are only those within the cell. By the forces that set off that motion, the phonons' mean energy is 69 meV, and so the Huang–Rhys factor is 15. That makes the band 0.63 eV wide at half its height in the cold, and 0.68 eV at 300 K. The two states' parabolas cross 2.1 eV up, which is the classical barrier to capture without light. Any error in HSE06's gap passes into these energies. Stiff modes rule the phonons' mean energy, so the Huang–Rhys factor is a lower bound. The electron is taken from its band's edge, though by this method it first traps itself in this crystal, by perhaps 0.32 eV, which would lower the zero-phonon line by as much. In our tests in GaN, this method's emission peaks were 0.15 to 0.9 eV too low.", "These further numbers aren't settled. A state at a charge of +1 isn't counted, since this method can't put a further, loosely held hole on the same footing as the trapped first one. If it is counted, then by r²SCAN's own states, at +1, 0 and −1, without the trapped one, (+1/−1) lies 0.19 eV above the valence-band top.", "N₂ is taken as no richer than at 1000 K and 1 bar, and all else is at 0 K. With the Fermi level less than 3.93 eV below the conduction-band bottom its energy is below zero, so it would form until it had pushed the Fermi level back. No growth is in equilibrium with so unstable a crystal. Its own atoms' chemical potentials are on average 0.14 eV higher than those that are used, and one element's may be several times that, which would shift the formation energies, but not the levels.", "Only the nearest neighbours are listed, so longer bonds may be left out. HSE06 often makes so wide a gap too narrow, by a few tenths of an eV or, in the widest, by over 2 eV, so levels may lie further from one edge or both than is given, and one just inside the true gap may be missed. The edges' error also passes into the formation energies of charged states, and of those with a shallow or localised carrier."]}, "run_times": {"this_property": ["Our DFT code, r²SCAN single point (16 atoms, 4×4×4 k-mesh): 10 s on 4 vCPUs (AMD EPYC).", "Our DFT code, HSE06 single point (16 atoms, 32 k-points): 18 s on 16 vCPUs (AMD EPYC).", "Our DFT code, r²SCAN single point with band energies (16 atoms, 108 k-points, bands at 4 k-points): 11 s on 4 vCPUs (AMD EPYC).", "Our DFT code, r²SCAN DFPT Γ-point phonons, permittivity and Born charges with their ground state (16 atoms, 4×4×4 k-mesh, further k-points of its own for the field's response): 24 s on 16 vCPUs (AMD EPYC).", "pydefect, finite-size charge corrections, 21 runs: 1 to 4 s each on 4 vCPUs, summing to 51 s.", "Its runs, timed or not, include those on the perfect crystal, and any on an element, but not those behind its hull of competing phases."]}}